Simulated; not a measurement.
{"formula": "Li3Pm2ErSe6", "space_group": "C2/m", "property": "effective masses", "method": {"name": "r²SCAN without spin–orbit coupling or phonons, as the bare bands' conductivity masses, averaged over each edge's carriers at 300 K", "program": "Our DFT code and BoltzTraP2 26.3.1", "known_error": "We have no test with 4f electrons in the core, and in our tests against HSE06 with spin–orbit coupling, r²SCAN's mean masses were 8% off for the electrons of 12 semiconductors and 13% off for the holes of nine, which were mostly too light."}, "notes": ["A carrier's mass is the harmonic mean over directions.", "The distance to the next band is the least at one k-point, among the states within 0.1 eV of the edge.", "Real 4f levels, which are left out, can lie within the gap, and then take the place of a band edge.", "Coordinates of k are in the reciprocal axes of the conventional cell.", "The remaining notes are on the crystal's structure and ground state.", "Pm and Er are calculated as trivalent, with their 4f electrons held in the core, so those moments and levels are left out. Their PAW files are pslibrary's, regenerated with an added f projector that was set by agreement with VASP.", "The gap in r²SCAN is typically 20 to 30% too narrow, by our tests."], "values": {"electron_mass_mₑ": 0.45, "electron_masses_by_direction_mₑ": {"along b": 0.42, "along a": 0.42, "normal to the ab plane": 0.53}, "electron_density_of_states_mass_mₑ": 1.1, "effective_density_of_conduction_states_at_300_K_per_cm3": 3.1e+19, "conduction_bottom_at": "zone-boundary point k = (0, 1, 0)", "distance_to_the_next_conduction_band_eV": 0.42, "hole_mass_mₑ": 0.76, "hole_masses_by_direction_mₑ": {"normal to the ab plane": 0.34, "along b": 1.9, "along a": 1.9}, "hole_density_of_states_mass_mₑ": 1.8, "effective_density_of_valence_states_at_300_K_per_cm3": 6.2e+19, "valence_top_at": "Γ", "distance_to_the_next_valence_band_eV": 0.09}, "structure": {"cell": {"a": 7.138, "b": 12.37, "c": 6.927, "beta": 110}, "sites": [["Li", "2a", 0, 0, 0], ["Li", "4g", 0, 0.3378, 0], ["Pm", "4h", 0, 0.167, 0.5], ["Er", "2d", 0, 0.5, 0.5], ["Se", "4i", 0.2596, 0, 0.7527], ["Se", "8j", 0.2467, 0.338, 0.7546]], "relaxed_in": "r²SCAN", "starting_structure": "a calculated one from the Alexandria database"}, "ground_state": {"method": "r²SCAN", "program": "our DFT code", "energy_above_hull_meV_per_atom": 3, "magnetic_order_without_4f_moments": "none"}, "run_times": {"this_property": ["Our DFT code, r²SCAN single point with band energies, 6 runs (12 atoms, 36 k-points): from 8 s (bands at 64 k-points) to 26 s (bands at 296 k-points) on 16 vCPUs (Intel Xeon), summing to 98 s.", "BoltzTraP2, band interpolation and Boltzmann transport (12 atoms, 5 bands, 716 irreducible k-points): 30 s on 4 vCPUs (AMD EPYC).", "Together these used 28 vCPU-minutes."]}}